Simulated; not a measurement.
{"formula": "HoRu2SiC", "space_group": "Cmcm", "property": "surface energy and work function", "of": {"face": "(1 0 0)", "termination": "HoRu2SiC, with HoRu2SiC at 1.89 Å beneath it as cut"}, "method": {"name": "r²SCAN on a slab", "program": "our DFT code", "known_error": "In our r²SCAN tests, work functions were 0.2 eV too low on average and up to 0.7 (37 faces of 16 crystals), and five elements' mean surface energies within 21% of measurement; compounds' are untested."}, "notes": ["The surface stress is rough: in our test on one face of a metal, it went from 0.8 to 1.9 N/m with the mesh and the thickness.", "The slab is bare and stoichiometric. A learned potential (PET-OMat) chose its cut and starting positions, from which r²SCAN relaxed it. A reconstruction may have been missed, and no other thickness was tried.", "The remaining notes are on the crystal's structure and ground state.", "Ho is calculated as trivalent, with its 4f electrons held in the core, so their moment and levels are left out. Its PAW file is pslibrary's, regenerated with an added f projector that was set by agreement with VASP."], "values": {"surface_energy_J_per_m2": 2.3, "work_function_eV": 4.11, "tensile_surface_stress_averaged_over_directions_N_per_m": 1.3, "outer_atoms_move_out_from_slab_middle_A": {"Ho": -0.32, "Ru": -0.01, "Si": 0.0, "C": 0.02}}, "structure": {"cell": {"a": 3.772, "b": 11.056, "c": 7.097}, "sites": [["Ho", "4c", 0, 0.4524, 0.25], ["Ru", "8f", 0, 0.1637, 0.0565], ["Si", "4c", 0, 0.7309, 0.25], ["C", "4a", 0, 0, 0]], "relaxed_in": "r²SCAN", "starting_structure": "a calculated one from the Materials Project", "slab": {"atoms": 60, "thickness_A": 11.3, "surface_cell": {"a": 7.1, "b": 11.06, "gamma": 90.0}}}, "ground_state": {"method": "r²SCAN", "program": "our DFT code", "energy_above_hull_meV_per_atom": 0, "magnetic_order_without_4f_moments": "none"}, "notes_on_the_results": {"notes": ["The cut breaks 20.4 Ho–Ru (3.15 to 3.30 Å), 10.2 Ho–C (2.64 Å), 10.2 Ru–Si (2.45 Å), 5.1 Ho–Si (3.09 Å) and 5.1 Ru–Ru (2.80 Å) bonds per nm², for the two new faces together."]}, "run_times": {"this_property": ["The learned potential PET-OMat, first guess at the structure, which DFT may not use (10 atoms): 10 s on 4 vCPUs (AMD EPYC).", "The learned potential PET-OMat, screening and relaxations of candidate slabs, 3 runs (at most 112 atoms): from 56 s (1 face) to 6.1 min (15 faces) on 16 vCPUs (AMD EPYC), summing to 8.0 min.", "Our DFT code, r²SCAN relaxation in a fixed cell, 4 runs (cell with vacuum): from 43 s (20 atoms, 100 k-points, 5 steps) to 74 s (60 atoms, 24 k-points, 5 steps) on 16 vCPUs (AMD EPYC), summing to 4.0 min.", "Our DFT code, r²SCAN single point, 8 runs: from 23 s (10 atoms, 2,250 k-points) to 1.8 min (40 atoms, 80 k-points, cell with vacuum) on 16 vCPUs (AMD EPYC), summing to 7.5 min.", "Together these used 5.2 vCPU-hours.", "These runs were for 4 cuts of its faces together."]}}